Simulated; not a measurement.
{"series": "Scattering at the faces of CoSi2 (fluorite), with one adsorbed F in the cell", "what_changes": "the face", "about": "These values are gathered from the members' own records, and the series may have further members that aren't given here. A pair of members is compared in the methods that have both. The methods disagree on it if two put it in opposite orders, each by more than any stated margin, and it's otherwise too close to tell if one is within that margin. Signs are counted likewise. A percentage is null where the mean size is within the margin. Agreement between methods doesn't show that they're right.", "quantities": [{"quantity": "the defect's cross-section, in Å²", "methods_and_checks": ["Plane-wave PAW DFT in the DFT code gave the probabilities with which the face reflects each Bloch state at the Fermi level of a half-infinite crystal into each other one. Boltzmann's equation then gave what that costs a current along the face, with the crystal's own band velocities and one mean free path for all states. Nothing is fitted. Structures were relaxed in r²SCAN (with rVV10 under a sheet), in cells about 1 nm wide, but for steps and ordered layers. A learned potential first relaxed any defects and roughness, and annealed or melted any cover that was laid at random, which may have ordered. All methods share those structures. Faces and their endings were chosen by their geometry, and not by their energies. drift_lost is 0 for a face that keeps every electron's velocity along it, and 1 for a diffuse one, and it passes 1 where electrons are turned back. One minus it is the specularity that gives a thick film the same resistivity under Fuchs' boundary condition on this crystal's own Fermi surface. That isn't the one that the free-electron formula would fit, nor the share that keeps its wavevector. The added resistivity times the thickness is for one such face on a film that is much thicker than the mean free path, and doesn't depend on that path. Both are means over the current's directions in the face, unless one is named. A point defect's cross-section is the rise in drift_lost over the flat bare face's, times the area for each defect. The atoms are frozen. Left out are roughness on scales beyond the cell, any conduction by surface states or by a covering layer itself, collisions while an electron lingers at the face, and a thin film's own quantised bands. This method missed its lab check. The main method differed from 14 measured rises in resistivity of thin single-crystal films, of 6 elemental metals, by a factor of 1.8 on average (all too low), with a guessed roughness or cover and the other face diffuse. In the one magnet it was over fourfold too low. It differed from 12 measured effects of covering or roughening a face by a factor of 2.0 on average, and on differences between one metal's covers did hardly better than predicting none. Nearly all of those measurements are from one laboratory. No compound has a firm check. Earlier calculations of scattering at faces missed too. For adsorbates in eight small cells, a cutoff of 570 eV, a thicker slab and a denser self-consistent mesh each moved drift_lost by at most 1.5%, four times the summed k-points by at most 3% (but one bare face's by 7%), and a deeper and finer relaxation by at most 6%. Cells 1.5 times as wide moved it by at most 3% for four rough faces and by +13% for an oxidised one, and raised four lone adsorbates' cross-sections by 0 to 23%. A smearing of 0.2 eV can itself change a face's reflections. Quantum wave packets, in tight-binding models fitted to DFT, were run on wide unrelaxed films 4 to 10 nm thick, with a lifetime of 15 fs. Their rise over the bulk's resistivity was the following multiple of this model's for the same finite film: 1.07 to 1.4 for rough Cu(111) and Cu(100), 1.4 to 1.6 for rough Rh(111), 1.6 to 2.4 for rough Mo(100), 0.8 to 0.9 for flat Cu(111), 1.2 to 1.3 for flat Rh(111), and 1.6 to 1.9 for flat Mo(100). On flat Cu(100) they gave a rise of 2 to 4%, where this model gives under 0.5%."], "members": [{"member": "CoSi2(111), ending in Si that lies 0.77 Å above the next layer, of Co", "note": "It has one in each 147 Å².", "r²SCAN": 16.9, "PBEsol": 14.9, "LAK": 18.5}, {"member": "CoSi2(100), ending in Si", "note": "It has one in each 113 Å². In this cell the flat bare face is reconstructed, with its outermost atoms 0.23 Å rms off the crystal's period. It may differ in another cell or when warm.", "r²SCAN": 3.3, "PBEsol": 3.0, "LAK": 3.9}, {"member": "CoSi2(110)", "note": "It has one in each 120 Å². In this cell the flat bare face is reconstructed, with its outermost atoms 0.06 Å rms off the crystal's period. It may differ in another cell or when warm.", "r²SCAN": 35.0, "PBEsol": 33.6, "LAK": 37.1}], "agreement": {"margin": 1.5, "all methods": {"on_each_member's_sign": {"agree": 3, "disagree": 0}, "on_each_pair's_order": {"agree": 3, "disagree": 0}}, "PBEsol against r²SCAN": {"on_each_member's_sign": {"agree": 3, "disagree": 0}, "on_each_pair's_order": {"agree": 3, "disagree": 0}, "mean_difference": -1.23, "mean_absolute_difference_as_percent_of_the_mean_size": 6.7, "mean_absolute_difference_in_changes_between_members_as_percent_of_their_mean_size": 5.4}, "LAK against r²SCAN": {"on_each_member's_sign": {"agree": 3, "disagree": 0}, "on_each_pair's_order": {"agree": 3, "disagree": 0}, "mean_difference": 1.43, "mean_absolute_difference_as_percent_of_the_mean_size": 7.8, "mean_absolute_difference_in_changes_between_members_as_percent_of_their_mean_size": 4.7}}}, {"quantity": "the rise in resistivity times thickness for one defect on each nm², in µΩ cm nm", "methods_and_checks": ["Plane-wave PAW DFT in the DFT code gave the probabilities with which the face reflects each Bloch state at the Fermi level of a half-infinite crystal into each other one. Boltzmann's equation then gave what that costs a current along the face, with the crystal's own band velocities and one mean free path for all states. Nothing is fitted. Structures were relaxed in r²SCAN (with rVV10 under a sheet), in cells about 1 nm wide, but for steps and ordered layers. A learned potential first relaxed any defects and roughness, and annealed or melted any cover that was laid at random, which may have ordered. All methods share those structures. Faces and their endings were chosen by their geometry, and not by their energies. drift_lost is 0 for a face that keeps every electron's velocity along it, and 1 for a diffuse one, and it passes 1 where electrons are turned back. One minus it is the specularity that gives a thick film the same resistivity under Fuchs' boundary condition on this crystal's own Fermi surface. That isn't the one that the free-electron formula would fit, nor the share that keeps its wavevector. The added resistivity times the thickness is for one such face on a film that is much thicker than the mean free path, and doesn't depend on that path. Both are means over the current's directions in the face, unless one is named. A point defect's cross-section is the rise in drift_lost over the flat bare face's, times the area for each defect. The atoms are frozen. Left out are roughness on scales beyond the cell, any conduction by surface states or by a covering layer itself, collisions while an electron lingers at the face, and a thin film's own quantised bands. This method missed its lab check. The main method differed from 14 measured rises in resistivity of thin single-crystal films, of 6 elemental metals, by a factor of 1.8 on average (all too low), with a guessed roughness or cover and the other face diffuse. In the one magnet it was over fourfold too low. It differed from 12 measured effects of covering or roughening a face by a factor of 2.0 on average, and on differences between one metal's covers did hardly better than predicting none. Nearly all of those measurements are from one laboratory. No compound has a firm check. Earlier calculations of scattering at faces missed too. For adsorbates in eight small cells, a cutoff of 570 eV, a thicker slab and a denser self-consistent mesh each moved drift_lost by at most 1.5%, four times the summed k-points by at most 3% (but one bare face's by 7%), and a deeper and finer relaxation by at most 6%. Cells 1.5 times as wide moved it by at most 3% for four rough faces and by +13% for an oxidised one, and raised four lone adsorbates' cross-sections by 0 to 23%. A smearing of 0.2 eV can itself change a face's reflections. Quantum wave packets, in tight-binding models fitted to DFT, were run on wide unrelaxed films 4 to 10 nm thick, with a lifetime of 15 fs. Their rise over the bulk's resistivity was the following multiple of this model's for the same finite film: 1.07 to 1.4 for rough Cu(111) and Cu(100), 1.4 to 1.6 for rough Rh(111), 1.6 to 2.4 for rough Mo(100), 0.8 to 0.9 for flat Cu(111), 1.2 to 1.3 for flat Rh(111), and 1.6 to 1.9 for flat Mo(100). On flat Cu(100) they gave a rise of 2 to 4%, where this model gives under 0.5%."], "members": [{"member": "CoSi2(111), ending in Si that lies 0.77 Å above the next layer, of Co", "note": "It has one in each 147 Å².", "r²SCAN": 3.18, "PBEsol": 2.76, "LAK": 3.53}, {"member": "CoSi2(100), ending in Si", "note": "It has one in each 113 Å². In this cell the flat bare face is reconstructed, with its outermost atoms 0.23 Å rms off the crystal's period. It may differ in another cell or when warm.", "r²SCAN": 0.54, "PBEsol": 0.49, "LAK": 0.64}, {"member": "CoSi2(110)", "note": "It has one in each 120 Å². In this cell the flat bare face is reconstructed, with its outermost atoms 0.06 Å rms off the crystal's period. It may differ in another cell or when warm.", "r²SCAN": 6.08, "PBEsol": 5.7, "LAK": 6.51}], "agreement": {"margin": 0.2, "all methods": {"on_each_member's_sign": {"agree": 3, "disagree": 0}, "on_each_pair's_order": {"agree": 3, "disagree": 0}}, "PBEsol against r²SCAN": {"on_each_member's_sign": {"agree": 3, "disagree": 0}, "on_each_pair's_order": {"agree": 3, "disagree": 0}, "mean_difference": -0.283, "mean_absolute_difference_as_percent_of_the_mean_size": 8.7, "mean_absolute_difference_in_changes_between_members_as_percent_of_their_mean_size": 6.7}, "LAK against r²SCAN": {"on_each_member's_sign": {"agree": 3, "disagree": 0}, "on_each_pair's_order": {"agree": 3, "disagree": 0}, "mean_difference": 0.293, "mean_absolute_difference_as_percent_of_the_mean_size": 9.0, "mean_absolute_difference_in_changes_between_members_as_percent_of_their_mean_size": 6.0}}}]}